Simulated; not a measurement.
{"step": "SiCl2CH3* → SiClCH3* + Cl*", "face": "Mo₃Si(110)", "about": "Part of a network of reactions for the thermal atomic layer deposition of Mo3Si on itself. The slab was cut from the crystal at rev-vdW-DF2's lattice (a = 4.891 Å), and is 6.7 Å thick, with its lowest 44% of atoms held and Si outermost. In rev-vdW-DF2 it had the lowest surface energy of 15 endings of 5 low-index faces that aren't polar, each in its smallest cell, at chemical potentials midway between those of the film's equilibria with its two neighbouring solids. In rev-vdW-DF2's tests of this slab with Cl, CO and an adatom, a finer k-mesh than the energies' moved an energy of adsorption by up to 0.008 eV (0.5%), a wider cell (where the site was the same) by 0.005 eV (0.3%), and more held layers by 0.05 eV (3.1%), where the percentages are of those energies' mean size.", "method": "Plane-wave PAW DFT in our DFT code. rev-vdW-DF2 made the structures and vibrations, from starts that learned potentials proposed, and r²SCAN+rVV10, optB88-vdW and RPBE are single points on those structures. optB88-vdW is close kin to rev-vdW-DF2, so their agreement shows little, and RPBE has no dispersion, so it binds large fragments too weakly. A star marks what is adsorbed. Each fragment is alone in its cell on a clean face, where a film that grows is crowded and rough. Energies are electronic, with no zero-point energy unless they say so. The slab is Mo48Si24, with its lowest 32 atoms held, in a cell of 1.35 nm² by 25 Å, with a dipole correction. Its k-mesh is 2×2 shifted for structures and 3×3 shifted for energies, which are extrapolated from a Gaussian smearing of 0.2 eV. Each energy had a search for lower electronic states. rev-vdW-DF2's also tested for a magnet, and the other methods have spin only where it found one. Wavenumbers are with the slab held still, so by the reduced mass the stretch of a bond to one of its atoms is too low, by up to about half where that atom is much the lighter. Reactants and products are each at their lowest found, and apart, from runs that aren't among those timed here. Atoms count as bonded within 1.22 times the sum of their covalent radii plus 0.1 Å, and hollows of different stacking aren't told apart.", "search": "The learned potential PET-MAD began 18 scans and 40 guesses with the bonds half made, and refined the lowest, which it also tried at 24 other places. Another learned potential climbed from 32 copies of the lowest tops. DFT tried 3 of the lowest paths, and a lower one may exist. Moves between sites and conformers are taken to be faster than the step. One calculator jumped between all these structures, which is the likely cause of any warning on its trajectory's energy.", "known_errors": ["Against 15 barriers of small molecules on Ru, Rh, Ir and NiAl, derived from measurements (three are those of functionals that match molecular beams, one of them RPBE), the mean absolute error was 0.41 eV (46% of the mean size) in rev-vdW-DF2, 0.50 (55%) in r²SCAN+rVV10, 0.35 (39%) in optB88-vdW and 0.16 (18%) in RPBE. On average rev-vdW-DF2 put the 7 from the gas 0.56 eV (77%) too low, the 5 splittings on the surface 0.29 eV (31%) too low and the 3 recombinations 0.28 eV (22%) too high. In rev-vdW-DF2, 29 differences between them of over 0.2 eV (0.87 on average) were 58% off, and 86% had the right sign. So rev-vdW-DF2 missed our pass mark (0.2 eV and 25%, with differences under 50% off and 85% right in sign). RPBE met it. Trends between faces are barely tested. No measured case had a halogen, a precursor or a large ligand, or was on Mo or a silicide.", "A random 162 steps were searched again on PET-MAD alone, about three times as hard and from another seed. In rev-vdW-DF2 its top was over 0.1 eV lower (about 14% of a typical barrier) in 24, and that much higher in 11. Only 10 of the lower ones were converged saddles that lead to the products, and those were at most 0.5 eV lower.", "As a test of the program alone, VASP made r²SCAN+rVV10 single points on the same structures for 1099 steps of smaller fragments without spin. Its barriers differed from our DFT code's by a mean 0.004 eV (0.6% of their mean size), and by at most 0.03."], "outcome": "The top is a saddle that was converged on DFT's forces, with a negative curvature along its mode. DFT relaxations from its two sides gave the structures before and after it. Those could stop at 0.05 eV/Å, so either may be a shelf and no true minimum.", "top_above_the_reactants_eV": {"rev-vdW-DF2": 0.24, "r²SCAN+rVV10": 0.31, "optB88-vdW": 0.29, "RPBE": 0.39, "range": "0.15 eV, 49% of their mean size (0.07 eV without RPBE)"}, "reaction_energy_eV": {"rev-vdW-DF2": 0.02, "r²SCAN+rVV10": 0.0, "optB88-vdW": 0.07, "RPBE": 0.08, "range": "0.08 eV, of values near zero (0.07 eV without RPBE)", "signs": "too near zero to tell"}, "rates": {"about": "By transition-state theory, at kT/h over the highest in free energy of the top and the two sides, with no tunnelling, diffusion or count of equivalent paths. Where two fragments meet, a constant is per site, and is to be multiplied by both coverages. The adsorbate's atoms vibrate harmonically on a rigid slab, with imaginary modes and those under 50 cm⁻¹ raised to that, which understates the entropy of what is loosely bound.", "°C": [200, 300, 400], "forward": {"rev-vdW-DF2_zero_point_change_to_the_top_eV": -0.02, "rev-vdW-DF2_prefactor_over_the_top_at_300_°C_per_s": "3.9e+12", "log10_rate_constant_per_s": {"rev-vdW-DF2": [10.2, 10.6, 10.9], "r²SCAN+rVV10": [9.5, 10.1, 10.5], "optB88-vdW": [9.8, 10.3, 10.6], "RPBE": [8.6, 9.3, 9.9], "range": [1.6, 1.3, 1.0], "range_without_RPBE": [0.7, 0.5, 0.4]}}, "backward": {"rev-vdW-DF2_zero_point_change_to_the_top_eV": -0.01, "rev-vdW-DF2_prefactor_over_the_top_at_300_°C_per_s": "4.1e+12", "log10_rate_constant_per_s": {"rev-vdW-DF2": [10.3, 10.7, 11.0], "r²SCAN+rVV10": [9.5, 10.0, 10.4], "optB88-vdW": [10.5, 10.8, 11.1], "RPBE": [9.5, 10.0, 10.4], "range": [1.0, 0.8, 0.7], "range_without_RPBE": [1.0, 0.8, 0.7]}}}, "in_rev-vdW-DF2": {"apart": {"SiCl2CH3*": "Si to 1 Mo; Cl to 1 Mo", "SiClCH3*": "Si to 1 Mo and 1 Si; Cl to 1 Mo", "Cl*": "Cl to 1 Mo and 1 Si"}, "along_the_path": {"before": {"eV_against_the_top_on_the_structures_mesh": -0.17, "parting_Si5–Cl7_Å": 2.25, "bonded": "Si to 1 Mo and 1 Si; Cl to 1 Mo (×2)"}, "top": {"eV_against_the_top_on_the_structures_mesh": 0.0, "parting_Si5–Cl7_Å": 2.45, "bonded": "Si to 1 Mo and 1 Si; Cl to 1 Mo (×2)"}, "after": {"eV_against_the_top_on_the_structures_mesh": -0.26, "parting_Si5–Cl7_Å": 4.12, "bonded": "Si to 2 Mo and 1 Si; Cl to 1 Mo; Cl to 1 Mo and 1 Si"}}, "at_the_top": {"bonds_to_the_slab_Å": {"Si5–Mo(s)": [2.47], "Si5–Si(s)": [2.52], "Cl6–Mo(s)": [2.59], "Cl7–Mo(s)": [2.59]}, "own_bonds_Å": {"C1–H2": 1.1, "C1–H3": 1.1, "C1–H4": 1.1, "C1–Si5": 1.88, "Si5–Cl6": 2.46, "Si5–Cl7": 2.45}, "bader_charge_e": -0.6, "bader_charges_e": {"C1": -0.69, "H2": 0.03, "H3": 0.04, "H4": 0.03, "Si5": 1.26, "Cl6": -0.63, "Cl7": -0.64}, "work_function_eV": {"clean": 4.7, "with_it": 4.74}, "d_band_centre_of_the_bonded_atoms_when_clean_eV": -0.28, "largest_move_of_a_slab_atom_Å": 0.13, "wavenumbers_cm-1": "32i 52 86 93 108 125 192 195 214 214 236 276 677 751 776 1213 1390 1394 2941 3033 3035", "structure_Å": "C1 0.00 0.00 3.58; H2 1.08 -0.03 3.77; H3 -0.51 -0.69 4.26; H4 -0.38 1.02 3.75; Si5 -0.31 -0.47 1.78; Cl6 -2.72 -0.07 2.07; Cl7 0.86 -2.59 2.08; Mo(s) 0.27 0.36 -0.47; Si(s) -1.30 -1.86 -0.07; Mo(s) -2.92 0.11 -0.50; Mo(s) 1.10 -2.73 -0.50"}}, "run_times": ["a search for a fragment's poses with the learned potential PET-MAD (79 atoms): 524 s on 16 vCPUs (AMD EPYC).", "a search for a step's saddles with the learned potential PET-MAD (79 atoms): 551 s on 16 vCPUs (AMD EPYC).", "rev-vdW-DF2 search for a saddle and its ends in our DFT code, with the learned potential PET-MAD choosing the steps, 2 runs (79 atoms): 641 to 1,405 s each on 16 vCPUs (AMD EPYC).", "rev-vdW-DF2 relaxation of a slab in our DFT code (72 atoms): 31 s on 16 vCPUs (AMD EPYC).", "rev-vdW-DF2 single point on a slab in our DFT code, with a search for lower electronic states, 3 runs (72 to 79 atoms): 15 to 407 s each on 16 vCPUs (AMD EPYC).", "r²SCAN+rVV10 single point on a slab in our DFT code, with a search for lower electronic states, 2 runs (72 to 79 atoms): 108 to 230 s each on 16 vCPUs (AMD EPYC).", "optB88-vdW single point on a slab in our DFT code, with a search for lower electronic states, 2 runs (72 to 79 atoms): 43 to 93 s each on 16 vCPUs (AMD EPYC).", "RPBE single point on a slab in our DFT code, with a search for lower electronic states, 2 runs (72 to 79 atoms): 35 to 75 s each on 16 vCPUs (AMD EPYC).", "searches for saddles and their ends with a learned potential, and not DFT (79 atoms): 18 s on one shared H100.", "rev-vdW-DF2 force constants of an adsorbate by finite differences in our DFT code, 2 runs (79 atoms): 455 to 579 s each on 16 vCPUs (AMD EPYC)."]}